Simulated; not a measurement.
{"material": "amorphous SiO₂/largely crystalline HfO₂ with an oxide layer of 50% Ce and 50% Cs, at 3.6×10¹⁴ cations/cm²", "family": "thinner and thicker dipole layers between amorphous silica and largely crystalline hafnia", "design": {"dopant": "Ce", "codopant": "Cs", "share": 50, "cations": 4}, "added_cations_1e14_per_cm2": {"Ce": 1.81, "Cs": 1.81}, "method": "Learned potentials made this structure. NEP89 quenched the two films, and PET-MAD relaxed them, and then, with every mass set to 25 u, melted the middle of the stack at 5000 K, held it at 3200 K for 4.5 ps, cooled it to 1400 K in 9 ps and then to 100 K, and relaxed it. r²SCAN at 500 eV (PAW, Γ point, dipole correction) then relaxed it for up to 12 steps, towards 0.12 eV/Å. Atoms tagged 0 stayed where the potentials put them, and those tagged 2 moved as one body. The undoped stacks' and crystalline oxides' values were calculated beforehand in the DFT code, with the same PAW files. A threshold shift is the vacuum step of a blank, which is the same stack with a layer of HfO₂, less this stack's. The blank's layer has as many cations as this one. What HSE06 adds to the blank is taken from a blank with eight. No cell was tested for whether bonds still join the silica to the hafnia.", "check_against_measurements": "At this dose the method failed its check. With La, Al and Y, mean shifts from the blank were 0.165 V off, where predicting no shift gives 0.166, though the three came out in the measured order. From the stack with no layer, which wasn't the check's zero, they were 0.05 V off. The measured values were interpolated or scaled from other doses, and the other elements and quantities are unchecked at this one. No measured shift was compared for Ce. No measured shift was compared for Cs.", "limits": "There is no silicon channel, gate metal or fixed charge, and the layer was put at the interface by hand. The potentials have no explicit long-range electrostatics. PET-MAD's energies favour large dipoles more than r²SCAN's do, so it probably exaggerates differences between layers. The slab's free faces can set its gap. The melt's height is fixed by an assumed volume for each oxide, which the added thickness mostly repeats.", "note": "This is one small glass. Its step scatters from glass to glass by 0.6 to 1.2 V, depending on the layer, so only the mean of many is a prediction. A state's shares are as the DFT code divides it among the atoms, and another division would give other shares.", "zero_of_the_shifts": "The blank only adds HfO₂ to HfO₂, which should shift nothing, yet its vacuum step lies 0.21 ± 0.05 V from that of the stack with no layer, for an unknown cause. So the zero of these shifts is unsure by about that much, and those from the blank were mostly more negative than the measured ones.", "threshold_shift_of_all_cells_V": {"mean": -0.886, "standard_error": 0.075, "cells": 119, "mean_from_the_stack_with_no_layer": -0.658}, "r2SCAN": {"vacuum_step_hafnia_less_silica_eV": -0.409, "slab_gap_eV": 1.874, "highest_filled_state_shares": {"O": 0.95, "Si": 0.0, "Hf": 0.04, "Cs": 0.0, "Ce": 0.0}, "lowest_empty_state_shares": {"O": 0.03, "Si": 0.0, "Hf": 0.0, "Cs": 0.0, "Ce": 0.97}, "threshold_shift_V": -1.433, "largest_force_left_eV_per_angstrom": 0.081, "dopants": {"Ce": {"effective_coordination_number": 4.79, "oxygen_bond_angstrom": 2.201, "share_of_its_oxygens_on_Si": 0.3, "share_of_its_oxygens_on_Hf": 0.6}, "Cs": {"effective_coordination_number": 6.04, "oxygen_bond_angstrom": 3.218, "share_of_its_oxygens_on_Si": 0.43, "share_of_its_oxygens_on_Hf": 0.64}}, "Si_O_Si_bridges": 46, "oxygens_on_one_Si": 4, "O_O_bonds": 0}, "structure_from_the_learned_potentials": {"cell_angstrom": [10.5, 10.5, 29.0], "elements": "O Si O Si O O O Si Si Si Si O O O O O O O Si O O O O O O O O Si Si O O O Si Si Si Si O O O O O Si O Si Si O O Si O O O Si Si Si O O Si O O O O O O O O O O Si Si O O Si O O O Hf Hf O O O O Hf Hf O O Hf O O O Hf Hf O Hf O O O O O O Hf Hf Hf O Hf Hf O O O O O O O O O Hf Hf Hf O O O O Hf Hf O O O Hf O O Hf O Hf Hf O Hf O O O O Hf O O O O O Cs O O Ce Cs O Ce O", "tags": "000111001000100001110011001000101100001100001110000111111100111110111110122111221122221221111121112222111211111111122221222222111121212122122222111111111", "positions_angstrom": [[5.39, 8.342, 6.124], [2.246, 3.444, 6.208], [2.34, 6.485, 8.192], [2.276, 8.988, 11.907], [9.092, 5.206, 11.011], [6.191, 9.163, 13.124], [1.194, 2.421, 5.49], [0.856, 8.887, 6.706], [7.797, 4.45, 10.353], [4.861, 2.137, 6.822], [2.404, 6.354, 6.563], [0.125, 1.775, 7.815], [9.194, 9.948, 10.927], [1.341, 10.381, 6.269], [5.27, 7.155, 8.439], [6.27, 3.005, 6.834], [5.158, 4.375, 8.682], [3.214, 3.633, 10.182], [1.372, 1.416, 11.59], [5.352, 6.722, 12.637], [3.773, 2.955, 5.915], [7.704, 4.504, 8.718], [9.187, 9.752, 13.54], [3.919, 4.654, 12.396], [3.962, 6.274, 6.194], [1.108, 8.76, 8.304], [2.261, 8.115, 10.53], [6.443, 4.4, 7.687], [5.823, 9.786, 6.737], [7.312, 9.922, 6.148], [6.98, 0.446, 10.082], [1.628, 7.661, 5.968], [5.51, 5.145, 12.43], [6.955, 1.732, 11.028], [0.986, 2.712, 8.795], [5.941, 8.342, 9.295], [6.418, 5.698, 6.695], [5.719, 9.681, 8.366], [2.274, 0.096, 11.702], [0.985, 8.722, 12.838], [4.353, 1.982, 8.373], [0.433, 1.247, 6.312], [5.031, 0.62, 6.264], [8.786, 10.09, 6.701], [0.182, 9.281, 14.146], [5.19, 8.487, 10.7], [3.611, 8.659, 12.732], [1.553, 7.498, 9.205], [9.752, 8.802, 6.438], [9.444, 0.815, 5.849], [1.853, 4.984, 5.872], [2.658, 4.013, 11.649], [0.115, 5.182, 10.421], [5.141, 8.282, 12.316], [10.399, 1.274, 12.277], [0.715, 0.075, 14.946], [9.074, 0.319, 12.298], [8.019, 2.883, 10.663], [0.121, 3.906, 9.442], [8.699, 10.322, 8.317], [7.541, 8.339, 9.597], [6.448, 4.985, 11.088], [6.144, 4.392, 13.688], [0.298, 6.619, 9.732], [1.351, 1.735, 10.019], [2.088, 3.343, 7.806], [1.327, 4.968, 11.518], [8.13, 9.86, 9.719], [4.583, 3.091, 9.527], [7.666, 1.15, 12.414], [5.476, 2.414, 10.763], [5.295, 6.881, 6.837], [5.509, 9.723, 16.082], [7.791, 0.57, 23.506], [7.462, 9.32, 21.692], [4.474, 5.957, 19.526], [7.393, 6.481, 18.417], [0.935, 7.703, 19.918], [10.231, 0.575, 23.455], [4.934, 9.326, 21.496], [0.125, 9.585, 17.542], [10.218, 1.004, 16.57], [1.1, 4.07, 21.981], [2.54, 4.068, 23.508], [4.981, 7.574, 23.454], [8.936, 5.82, 23.081], [8.257, 0.024, 16.328], [7.79, 4.07, 23.51], [2.213, 2.32, 21.693], [8.306, 3.188, 17.859], [6.964, 10.362, 17.913], [3.237, 7.519, 16.065], [4.82, 2.915, 18.734], [6.722, 1.935, 18.222], [2.541, 0.569, 23.507], [7.349, 4.843, 16.906], [2.761, 9.456, 17.644], [1.207, 0.293, 19.849], [7.463, 2.321, 21.694], [3.685, 5.819, 23.082], [3.686, 9.318, 23.081], [6.35, 4.071, 21.983], [2.135, 2.643, 12.369], [4.601, 8.326, 17.298], [0.078, 5.895, 19.287], [2.213, 9.32, 21.693], [5.131, 9.943, 18.733], [6.286, 7.154, 19.887], [4.811, 3.414, 16.783], [3.455, 4.33, 19.051], [0.832, 6.383, 17.511], [6.027, 4.29, 19.692], [8.255, 10.166, 19.328], [5.256, 6.331, 17.651], [3.254, 9.861, 19.509], [1.099, 0.57, 21.982], [8.936, 2.32, 23.083], [10.231, 4.075, 23.452], [10.185, 2.327, 21.497], [9.074, 7.428, 19.048], [7.791, 7.57, 23.507], [1.1, 7.57, 21.979], [8.936, 9.32, 23.082], [2.54, 7.568, 23.505], [10.184, 9.329, 21.496], [10.184, 5.829, 21.496], [9.978, 9.227, 19.393], [8.87, 4.886, 18.864], [7.02, 8.253, 17.438], [1.413, 8.058, 16.729], [2.213, 5.818, 21.693], [1.354, 2.227, 19.015], [6.35, 7.57, 21.981], [3.672, 7.776, 19.26], [6.35, 0.569, 21.981], [3.393, 1.472, 19.155], [7.463, 5.819, 21.695], [10.232, 7.575, 23.452], [1.436, 1.944, 17.088], [3.686, 2.319, 23.083], [4.935, 2.326, 21.499], [4.98, 4.074, 23.454], [4.981, 0.571, 23.453], [4.934, 5.828, 21.498], [0.933, 4.08, 19.805], [3.562, 1.173, 14.971], [0.075, 8.031, 15.154], [6.643, 6.914, 15.124], [5.558, 5.09, 15.739], [9.525, 5.01, 14.423], [9.132, 2.669, 16.143], [7.217, 8.872, 15.065], [9.818, 1.914, 18.504]]}, "structure_after_r2SCAN": {"cell_angstrom": [10.5, 10.5, 29.0], "elements": "O Si O Si O O O Si Si Si Si O O O O O O O Si O O O O O O O O Si Si O O O Si Si Si Si O O O O O Si O Si Si O O Si O O O Si Si Si O O Si O O O O O O O O O O Si Si O O Si O O O Hf Hf O O O O Hf Hf O O Hf O O O Hf Hf O Hf O O O O O O Hf Hf Hf O Hf Hf O O O O O O O O O Hf Hf Hf O O O O Hf Hf O O O Hf O O Hf O Hf Hf O Hf O O O O Hf O O O O O Cs O O Ce Cs O Ce O", "tags": "000111001000100001110011001000101100001100001110000111111100111110111110122111221122221221111121112222111211111111122221222222111121212122122222111111111", "positions_angstrom": [[5.39, 8.342, 6.124], [2.246, 3.444, 6.208], [2.34, 6.485, 8.192], [2.358, 8.978, 11.888], [9.1, 5.198, 11.009], [6.28, 9.137, 13.128], [1.194, 2.421, 5.49], [0.856, 8.887, 6.706], [7.81, 4.431, 10.355], [4.861, 2.137, 6.822], [2.404, 6.354, 6.563], [0.125, 1.775, 7.815], [9.22, 9.869, 10.931], [1.341, 10.381, 6.269], [5.27, 7.155, 8.439], [6.27, 3.005, 6.834], [5.158, 4.375, 8.682], [3.244, 3.613, 10.19], [1.443, 1.385, 11.574], [5.438, 6.703, 12.645], [3.773, 2.955, 5.915], [7.704, 4.504, 8.718], [9.277, 9.7, 13.559], [3.935, 4.675, 12.391], [3.962, 6.274, 6.194], [1.108, 8.76, 8.304], [2.302, 8.099, 10.512], [6.443, 4.4, 7.687], [5.823, 9.786, 6.737], [7.312, 9.922, 6.148], [7.014, 0.409, 10.099], [1.628, 7.661, 5.968], [5.539, 5.121, 12.456], [7.009, 1.703, 11.03], [0.986, 2.712, 8.795], [5.941, 8.342, 9.295], [6.418, 5.698, 6.695], [5.719, 9.681, 8.366], [2.382, 0.082, 11.634], [1.058, 8.748, 12.814], [4.353, 1.982, 8.373], [0.433, 1.247, 6.312], [5.031, 0.62, 6.264], [8.786, 10.09, 6.701], [0.295, 9.265, 14.162], [5.231, 8.475, 10.713], [3.675, 8.628, 12.733], [1.553, 7.498, 9.205], [9.752, 8.802, 6.438], [9.444, 0.815, 5.849], [1.853, 4.984, 5.872], [2.686, 4.002, 11.654], [0.126, 5.174, 10.433], [5.216, 8.263, 12.335], [10.473, 1.194, 12.249], [0.806, 0.07, 14.948], [9.142, 0.25, 12.302], [8.056, 2.858, 10.633], [0.121, 3.906, 9.442], [8.699, 10.322, 8.317], [7.548, 8.317, 9.554], [6.462, 4.941, 11.098], [6.151, 4.329, 13.695], [0.308, 6.613, 9.74], [1.377, 1.735, 10.007], [2.088, 3.343, 7.806], [1.344, 4.946, 11.516], [8.156, 9.823, 9.722], [4.613, 3.077, 9.538], [7.751, 1.118, 12.403], [5.523, 2.384, 10.752], [5.295, 6.881, 6.837], [5.648, 9.665, 16.12], [7.954, 0.512, 23.553], [7.626, 9.262, 21.74], [4.641, 5.872, 19.582], [7.559, 6.407, 18.47], [1.101, 7.644, 19.954], [10.395, 0.517, 23.502], [5.098, 9.268, 21.544], [0.276, 9.509, 17.572], [10.355, 0.934, 16.641], [1.264, 4.012, 22.028], [2.704, 4.01, 23.555], [5.145, 7.516, 23.502], [9.1, 5.762, 23.128], [8.401, -0.068, 16.363], [7.954, 4.012, 23.557], [2.377, 2.262, 21.741], [8.457, 3.123, 17.929], [7.12, 10.288, 17.964], [3.396, 7.448, 16.11], [4.988, 2.825, 18.807], [6.886, 1.849, 18.289], [2.704, 0.511, 23.555], [7.51, 4.766, 16.94], [2.919, 9.364, 17.701], [1.362, 0.219, 19.888], [7.626, 2.263, 21.741], [3.849, 5.761, 23.13], [3.85, 9.26, 23.128], [6.514, 4.013, 22.03], [2.179, 2.62, 12.367], [4.761, 8.241, 17.354], [0.233, 5.836, 19.336], [2.376, 9.262, 21.74], [5.289, 9.864, 18.772], [6.456, 7.078, 19.929], [4.983, 3.298, 16.847], [3.63, 4.239, 19.092], [0.984, 6.313, 17.541], [6.205, 4.226, 19.729], [8.422, 10.092, 19.359], [5.416, 6.245, 17.705], [3.414, 9.782, 19.564], [1.263, 0.512, 22.029], [9.1, 2.262, 23.13], [10.395, 4.017, 23.499], [10.349, 2.269, 21.544], [9.236, 7.37, 19.072], [7.955, 7.512, 23.554], [1.264, 7.512, 22.027], [9.1, 9.262, 23.129], [2.704, 7.51, 23.553], [10.348, 9.271, 21.543], [10.348, 5.771, 21.543], [10.15, 9.163, 19.445], [9.032, 4.826, 18.906], [7.139, 8.177, 17.46], [1.57, 7.989, 16.774], [2.376, 5.76, 21.74], [1.512, 2.163, 19.074], [6.514, 7.512, 22.029], [3.84, 7.686, 19.304], [6.513, 0.511, 22.028], [3.552, 1.389, 19.213], [7.627, 5.761, 21.742], [10.395, 7.517, 23.499], [1.589, 1.861, 17.148], [3.849, 2.261, 23.13], [5.099, 2.268, 21.546], [5.144, 4.016, 23.501], [5.145, 0.513, 23.501], [5.098, 5.77, 21.545], [1.097, 4.03, 19.84], [3.69, 1.111, 15.077], [0.255, 8.0, 15.157], [6.749, 6.832, 15.148], [5.693, 5.005, 15.814], [9.577, 4.977, 14.506], [9.261, 2.594, 16.208], [7.316, 8.822, 15.093], [9.972, 1.856, 18.564]]}, "run_times": ["melt and quench of 2 cells with the learned potential PET-MAD, 64 runs (153 atoms): 3,071 to 5,132 s each on 4 vCPUs (AMD EPYC, Intel Xeon).", "r²SCAN relaxation, 125 runs (153 atoms): 310 to 4,930 s each on 16 vCPUs (AMD EPYC, Intel Xeon).", "HSE06 single point, 4 runs (153 atoms): 398 to 984 s each on 16 vCPUs (AMD EPYC, Intel Xeon).", "r²SCAN relaxation, with no result as it passed its time limit: 21,604 s on 16 vCPUs (AMD EPYC)."]}